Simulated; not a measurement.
{"formula": "CdGa4As4Se", "space_group": "R3m", "property": "point defect", "of": {"defect": "In on Cd's site"}, "method": {"name": "r²SCAN supercell at one k-point, searched from several starting structures in PBEsol, corrected for its size, and set against HSE06's band edges", "program": "VASP 6.6.1, with our DFT code for the band edges and the permittivity, and pydefect 0.10.1 for the correction"}, "notes": ["Charges from +1 to −1 were calculated, in a supercell of 70 atoms whose images lie 10.7 Å apart. There, at one mean-value k-point, away from Γ, VASP relaxed eleven defect structures with PBEsol, and then, with r²SCAN, the best at each charge that the defect held. A relaxation stops, often at its first step in the second functional, once it is predicted to gain under 4 meV more in the first or 8 meV in the second, and that gain is counted. One that runs out of steps may have up to 50 meV left. The size correction (after Kumagai and Oba) uses a static permittivity of 13.3 to 13.4 by axis.", "Only the nearest neighbours are listed, so longer bonds may be left out."], "caution": "Some of these results are doubtful; see the notes after them.", "structure": {"cell": {"a": 4.042, "c": 50.452}, "sites": [["Cd", "3a", 0, 0, 0], ["Ga", "3a", 0, 0, 0.1964], ["Ga", "3a", 0, 0, 0.4004], ["Ga", "3a", 0, 0, 0.5941], ["Ga", "3a", 0, 0, 0.7984], ["As", "3a", 0, 0, 0.0513], ["As", "3a", 0, 0, 0.2453], ["As", "3a", 0, 0, 0.4493], ["As", "3a", 0, 0, 0.8473], ["Se", "3a", 0, 0, 0.6422]], "relaxed_in": "r²SCAN", "starting_structure": "a calculated one from the Materials Project"}, "values": {"host_band_gap_eV": 1.11, "stable_charges": [1, 0], "transition_levels": [{"charges": "+1/0", "above_valence_band_eV": 1.11, "below_conduction_band_eV": 0.0, "kind": "shallow donor"}], "formation_energy_with_fermi_level_at_valence_band_top_eV": {"+1": -0.63, "0": 0.48}, "formation_energy_with_fermi_level_in_mid_gap_eV": -0.07, "growth_for_these_energies": {"favours_the_defect": "most", "chemical_potentials_from_elements_at_0_K_eV": {"In": 0.0, "Cd": -0.17}, "in_equilibrium_with": ["the phases into which the crystal would decompose, in its place", "solid CdSe from the Materials Project", "solid InSe from the Materials Project"]}}, "ground_state": {"method": "r²SCAN", "program": "our DFT code", "energy_above_hull_meV_per_atom": 24, "magnetic_order": "none"}, "notes_on_the_results": {"notes": ["Aligned by the mean electrostatic potential, HSE06's valence-band top lies 0.16 eV below r²SCAN's, and its conduction-band bottom 0.22 eV above r²SCAN's, whose gap is 0.73 eV with the supercell's settings. Unless it is said below, a deep level stays put while those edges move, so its depth changes by that edge's shift.", "The level (+1/0) is shallow: no deeper state of its electron was found by a search that began in PBEsol, and a hydrogen-like model with a calculated band mass of 0.072 free-electron masses binds it by under 0.01 eV.", "At a charge of +1, it has 3 Se at 2.59 Å and 1 As at 2.62 Å, where Cd had 1 As at 2.59 Å and 3 Se at 2.64 Å.", "These energies put the crystal 24 meV per atom above its competing phases of other formulas, which is within the functional's error, so it is taken as level with them, which narrows the chemical potentials' range or fixes them.", "At a charge of −1 the extra electrons spread widely from each of the search's usual starting structures that settled in PBEsol, whose conduction band lies too low. So four distorted starting structures were relaxed again at a k-point where that band lies 0.50 eV higher. None gave a settled structure with those electrons localised in the gap. A DX centre isn't ruled out.", "With the Fermi level at the valence-band top, the formation energy is 2.97 eV at a charge of −1. By these runs that charge is never stable, and in a larger cell the defect may not keep it.", "With the Fermi level less than 0.63 eV above the valence-band top its energy is below zero, so it would form until it had pushed the Fermi level back.", "The remaining notes are on the crystal's structure and ground state.", "At its size, the gap in r²SCAN is typically 20 to 40% too narrow, by our tests, and can be under half the real one."], "on_the_method": {"known_error": "Twenty donors' levels were 0.15 eV from measured ones on average, but the seven deeper than 0.1 eV were 0.4 off and the worst 1.4; formation energies were 0.5 eV off for Schottky and Frenkel pairs, nearly all in halides, and a like calculation of neutral oxygen vacancies was 0.8 eV off."}}, "run_times": {"this_property": ["Our DFT code, r²SCAN single point (10 atoms, 49 k-points): 10 s on 4 vCPUs (AMD EPYC).", "Our DFT code, HSE06 single point with band energies (10 atoms, 100 k-points, bands at 1 k-point): 60 min on 16 vCPUs (AMD EPYC).", "Our DFT code, r²SCAN single point with band energies (10 atoms, 100 k-points, bands at 4 k-points): 12 s on 4 vCPUs (AMD EPYC).", "Our DFT code, r²SCAN DFPT Γ-point phonons, permittivity and Born charges with their ground state (10 atoms, 196 k-points, further k-points of its own for the field's response): 2.5 min on 16 vCPUs (AMD EPYC).", "pydefect, finite-size charge corrections, 10 runs: 2 s each on 4 vCPUs (AMD EPYC), summing to 20 s.", "Its runs, timed or not, include those on the perfect crystal, and any on an element, but not those behind its hull of competing phases."]}}